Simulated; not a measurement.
{"formula": "C13H13N3O4", "space_group": "Pc", "property": "spin–orbit splittings at the band edges", "method": {"name": "r²SCAN with spin–orbit coupling", "program": "dft", "known_error": "In our tests on 11 semiconductors with no atom heavier than tellurium, r²SCAN's split-off energies were typically 5% under the measured ones (in Carrier and Wei, arXiv:cond-mat/0403409), while its gaps are usually too narrow, and its spin splittings have had only one test against measurement (Sakano et al., arXiv:1205.3005)."}, "notes": ["The bands, and so the gap, were made self-consistent with spin–orbit coupling, with no atom moved.", "Coordinates of k are in the reciprocal axes of the conventional cell."], "caution": "The crystal's structure or ground state is in some doubt; see the notes after the results.", "values": {"r²SCAN_gap_without_the_coupling_eV": 1.94, "r²SCAN_gap_with_the_coupling_eV": 1.94, "valence_top_at": "near k = (0.5, 0.25, 0)", "conduction_bottom_at": "zone-boundary point k = (0, 0.5, 0)", "valence_spin_splitting_meV": 0, "conduction_spin_splitting_meV": 0, "conduction_spin_splitting_coefficient_α_eV_Å": "under 0.05"}, "structure": {"cell": {"a": 13.821, "b": 3.764, "c": 12.652, "beta": 115.55}, "sites": [["C", "2a", 0, 0.0038, 0], ["C", "2a", 0.0946, 0.1211, 0.1082], ["C", "2a", 0.1011, 0.0571, 0.2213], ["C", "2a", 0.1792, 0.2986, 0.1039], ["C", "2a", 0.1876, 0.168, 0.3201], ["C", "2a", 0.2725, 0.3532, 0.3107], ["C", "2a", 0.4739, 0.1068, 0.72], ["C", "2a", 0.5655, 0.0581, 0.2024], ["C", "2a", 0.5663, 0.0638, 0.0926], ["C", "2a", 0.6519, 0.2019, 0.299], ["C", "2a", 0.6521, 0.2095, 0.0786], ["C", "2a", 0.7401, 0.3371, 0.2877], ["C", "2a", 0.7386, 0.3373, 0.1771], ["H", "2a", 0.0084, 0.0758, 0.921], ["H", "2a", 0.0362, 0.0847, 0.7292], ["H", "2a", 0.1832, 0.3653, 0.0225], ["H", "2a", 0.1935, 0.1184, 0.4071], ["H", "2a", 0.3243, 0.4528, 0.6872], ["H", "2a", 0.3715, 0.4095, 0.485], ["H", "2a", 0.4128, 0.3818, 0.8845], ["H", "2a", 0.5, 0.0459, 0.5171], ["H", "2a", 0.6492, 0.207, 0.3831], ["H", "2a", 0.6517, 0.2219, -0.0069], ["H", "2a", 0.8078, 0.4454, 0.3619], ["H", "2a", 0.9262, 0.124, 0.9952], ["H", "2a", 0.989, 0.283, 0.5], ["O", "2a", 0.3976, 0.2469, 0.632], ["O", "2a", 0.4798, 0.0989, 0.8213], ["O", "2a", 0.8215, 0.459, 0.5646], ["O", "2a", 0.9127, 0.4588, 0.7532], ["N", "2a", 0.2644, 0.4079, 0.2015], ["N", "2a", 0.3569, 0.4823, 0.4016], ["N", "2a", 0.8303, 0.4826, 0.164]], "relaxed_in": "r²SCAN+rVV10", "starting_structure": "a measured one from the Crystallography Open Database"}, "ground_state": {"method": "r²SCAN+rVV10", "program": "dft", "energy_above_hull_meV_per_atom": 269, "magnetic_order": "none"}, "notes_on_the_results": {"notes": ["Without the coupling, neither edge is a threefold level that lies clear of the other bands, so no split-off energy is given.", "Spins at the valence edge: the band's two branches lie within 1 meV of each other. The edge is a valley away from the k-points at which time reversal makes them meet, so it has no linear coefficient.", "Spins at the conduction edge: the band's two branches lie within 1 meV of each other. Near the zone-boundary point k = (0, 0.5, 0) they have no splitting that is linear in k, or one with a coefficient under 0.05 eV Å.", "The remaining notes are on the crystal's structure and ground state.", "Its volume ends 6% smaller and its cell's b ends 6% shorter than in the measured structure from which it began. The calculation leaves out thermal and zero-point expansion.", "In our tests on crystals of molecules, so narrow a gap in r²SCAN+rVV10 was typically 25 to 40% narrower than HSE06's, which may itself be too narrow."]}, "run_times": {"this_property": ["r²SCAN single point, 2 runs (66 atoms): 18 s (18 k-points) and 25 s (72 k-points) on 16 vCPUs.", "r²SCAN single point with band energies, 2 runs (66 atoms, 18 k-points): 11 s (bands at 14 k-points) and 47 s (bands at 51 k-points) on 16 vCPUs.", "r²SCAN+SOC single point with band energies (66 atoms, 18 k-points, with a search for the band edges over many further k-points): 2.9 min on 16 vCPUs (Intel Xeon).", "Together these used 74 vCPU-minutes."]}}